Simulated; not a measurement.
{"formula": "Al2Si2O5(OH)4", "space_group": "Cc", "property": "relaxed structure and formation energy", "method": {"name": "r²SCAN+rVV10", "program": "dft", "known_error": "On layered crystals in our tests, it missed measured formation enthalpies by 0.08 eV per atom and volumes by 1.9% on average. Its competing phases and elements may have used any of our builds. Put on one zero, their energies agreed within 0.13 meV per atom in nine of ten, but about one magnetic run in fifty ended in another state."}, "notes": ["The hull is built from a list of measured and predicted phases of these elements, in the same method. Most of those were relaxed by a learned potential and then loosely by DFT, which in a few left the potential's cell as it was.", "The formation energy leaves out zero-point energy, which matters with so much hydrogen.", "A label such as Al1 counts that element's sites, in the structure's order.", "The gap in r²SCAN+rVV10 is typically 20 to 30% too narrow, by our tests."], "structure": {"cell": {"a": 8.837, "b": 5.125, "c": 14.429, "beta": 98.96}, "sites": [["Al", "4a", 0, 0.0771, 0], ["Al", "4a", 0.1638, 0.4172, 0.5001], ["H", "4a", 0.0525, 0.4032, 0.1331], ["H", "4a", 0.2616, 0.0188, 0.5859], ["H", "4a", 0.3701, 0.4247, 0.1318], ["H", "4a", 0.4054, 0.1765, 0.9193], ["Si", "4a", 0.1009, 0.2414, 0.8079], ["Si", "4a", 0.2717, 0.2716, 0.3091], ["O", "4a", 0.0014, 0.2311, 0.4253], ["O", "4a", 0.0345, 0.3928, 0.0655], ["O", "4a", 0.1171, 0.2704, 0.9202], ["O", "4a", 0.1484, 0.5135, 0.7617], ["O", "4a", 0.1648, 0.1049, 0.5673], ["O", "4a", 0.21, -0.0153, 0.278], ["O", "4a", 0.3097, 0.3055, 0.4211], ["O", "4a", 0.3483, 0.4545, 0.0651], ["O", "4a", 0.4247, 0.3168, 0.261]], "relaxed_in": "r²SCAN+rVV10", "before_relaxation": {"source": "a measured one from the Crystallography Open Database", "space_group": "Cc", "cell": {"a": 8.91, "b": 5.144, "c": 14.593, "beta": 100.5}, "sites": [["Al", "4a", 0, 0.0703, 0], ["Al", "4a", 0.1647, 0.4245, 0.4994], ["H", "4a", 0.0275, 0.346, 0.1198], ["H", "4a", 0.2285, 0.09, 0.6218], ["H", "4a", 0.3285, 0.386, 0.1198], ["H", "4a", 0.4015, 0.182, 0.9038], ["Si", "4a", 0.0933, 0.2344, 0.8091], ["Si", "4a", 0.2643, 0.2796, 0.3101], ["O", "4a", 0.0004, 0.2379, 0.425], ["O", "4a", 0.0422, 0.3793, 0.0648], ["O", "4a", 0.1132, 0.262, 0.9204], ["O", "4a", 0.1466, 0.4973, 0.7636], ["O", "4a", 0.1635, 0.1153, 0.5658], ["O", "4a", 0.1926, 0.0011, 0.2783], ["O", "4a", 0.3061, 0.3111, 0.421], ["O", "4a", 0.3503, 0.4568, 0.0649], ["O", "4a", 0.4156, 0.3075, 0.2627]]}}, "values": {"formation_energy_eV_per_atom": -2.463, "energy_above_hull_meV_per_atom": 9, "cohesive_energy_eV_per_atom": 5.53, "band_gap_eV": 5.84, "gap_is_direct": false, "least_direct_gap_eV": 5.94, "density_g_per_cm3": 2.66, "volume_Å3_per_atom": 9.49, "magnetic_order": "none", "dimensions_of_bonding": 2, "is_polar": true, "nearest_neighbours_Å": {"H–O": 0.96, "Si–O": 1.61, "Al–O": 1.86}, "neighbours": {"Al1 and Al2": "6 O at 1.86 to 1.98 Å [AlO₆ octahedron, angles 77 to 98°]", "H1 and H3": "1 O at 0.96 to 0.97 Å, facing 1 O at 1.93 to 1.96 Å (O–H···O 161 to 172°)", "H2 and H4": "1 O at 0.96 Å, facing 1 O at 2.52 to 2.59 Å (O–H···O 134 to 135°)", "Si1 and Si2": "4 O at 1.61 to 1.63 Å [SiO₄ tetrahedron, angles 106 to 113°]", "O1, O2, O5 and O8": "1 H at 0.96 to 0.97 Å and 2 Al at 1.86 to 1.91 Å (Al–O–Al 99 to 106°)", "O3 and O7": "1 Si at 1.61 Å and 2 Al at 1.94 to 1.98 Å", "O4, O6 and O9": "2 Si at 1.61 to 1.63 Å (127 to 141° apart)"}, "shortest_distances_of_other_pairs_Å": {"Si–Si": 2.91, "Al–Al": 2.92, "Al–Si": 3.14}, "lowest_mixture_of_other_formulas": [{"formula": "Al(OH)3", "space_group": "P2_12_12_1", "share_of_atoms": 0.412, "formation_energy_eV_per_atom": -1.926, "structure_is_from": "the Materials Project"}, {"formula": "SiO2", "space_group": "P3_221", "share_of_atoms": 0.353, "formation_energy_eV_per_atom": -3.055, "structure_is_from": "the Materials Project"}, {"formula": "AlO(OH)", "space_group": "Pnma", "share_of_atoms": 0.235, "formation_energy_eV_per_atom": -2.55, "structure_is_from": "the Materials Project"}], "energy_above_that_mixture_meV_per_atom": 9}, "measured": ["Measured at an unlisted temperature: a = 8.910 Å, b = 5.144 Å, c = 14.593 Å and β = 100.50° (Zhukhlistov, Crystallography Reports, 2008; COD 9012666). The relaxed volume is 1.8% smaller. In the measured cell, the relaxed fractional coordinates put every atom but H within 0.16 Å of its measured place, and every H within 0.73 Å. A measured place of H is often rough, above all where it was found with X-rays, which hardly see H and put it too near the atom that it is bonded to.", "Measured: density 2.59 g/cm³ (dickite).", "Measured: density 2.6 g/cm³ (dickite, 298 K, X-ray).", "Measured: formation enthalpy -983.5 kcal/mol, or -2.509 eV/atom (dickite, 298 K).", "Measured: formation enthalpy -4097 kJ/mol, or -2.4977 eV/atom (dickite).", "Measured: volume 9.68 Å³/atom (diffraction).", "Measured: volume 9.67 Å³/atom (12 K, diffraction)."], "notes_on_the_results": {"notes": ["DFT reaches this structure both by itself and after a learned potential has taken the relaxation's first steps. No distortion of lower symmetry was looked for, except any that an order of spins or orbitals brings, so the crystal may be unstable against one.", "Through its 6 O, each Al shares edges with 3 Al, and corners with 2 Si. Through its 4 O, each Si shares corners with 2 Al and 3 Si (Si–O–Si 127 to 141°).", "The strongest bonds, judged by their lengths, form layers, and the shortest contact between those is H–O at 1.93 Å. Between atoms other than H it is O–O at 2.89 Å.", "The formation energy is relative to fcc Al, H₂ molecules, diamond Si and O₂ molecules.", "The Al(OH)₃ in the mixture lies 12 meV per atom below a measured form, which is in space group P2_1/c (COD 1200016).", "Another structure of this formula, one from the Materials Project in space group P1, lies 1 meV per atom above the crystal, which counts as a tie, and has nearly the same volume.", "No moments survive from a start with parallel spins.", "The band gap is indirect, from a point near k = (0.05, 0.42, −0.01) to Γ. The least direct gap lies at Γ. Here k is in the reciprocal axes of the conventional cell."]}, "run_times": {"relaxation_and_ground_state": ["The learned potential PET-MAD, first guess at the structure, which DFT may not use (34 atoms): 22 s on 4 vCPUs (AMD EPYC).", "r²SCAN+rVV10 single point, 2 runs (34 atoms, 30 k-points, spin-polarised): 12 to 14 s each on 16 vCPUs (AMD EPYC).", "r²SCAN+rVV10 relaxation, 4 runs (34 atoms): from 16 s (24 k-points, 6 steps) to 26 s (30 k-points, 10 steps) on 16 vCPUs (AMD EPYC), summing to 79 s.", "r²SCAN+rVV10 single point with band energies, 3 runs (34 atoms, 30 k-points): from 12 s (bands at 25 k-points) to 20 s (bands at 78 k-points) on 16 vCPUs (AMD EPYC), summing to 44 s.", "Together these used 41 vCPU-minutes."]}}